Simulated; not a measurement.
{"material": "Sb(0001) on V-ended V₂AlC(0001) (211 MAX structure)", "family": "metal films on conducting carbides and nitrides", "design": {"metal": "Sb(0001)", "substrate": "V2AlC(0001):V"}, "interface": "Sb(0001) on V-ended V₂AlC(0001) (211 MAX structure)", "metal_structure": "α-arsenic", "model": "A clean film on a clean face, at 0 K. It is strained to a common cell with at least six of its atoms to a layer, and never to a smaller one or a multiple of that, even where the two lattices match, so it usually meets the face at many different sites. The work of adhesion is the work to part them, or twice the metal's surface energy if that is less. The contact angle follows from it by the Young–Dupré equation.", "method": "r²SCAN+rVV10 with PAW at 450 eV, in the DFT code. The learned potential PET-MAD searched for the face's reconstruction and the film's placing, and DFT relaxed the lowest that it found, with the ceramic's lower half held and the film's outer layers rigid. There is no dipole correction. Each material's crystal and surface energy, and an insulator's band edges, were calculated once beforehand, and aren't among this design's timed runs.", "check_against_measurements": {"summary": "The work of adhesion was compared with published wetting, mostly read at second hand (Samsonov 1980, Xiao 1996, Nicholas 1998, Frage 2002, and others). Nearly all is of liquid drops, whose works were divided by 0.78, the median ratio of the liquids' measured tensions to the calculated surface energies. Only six pairs on these crystals were scored, too few for a verdict. Changes between Ag, Cu, Co and Ni on TiN were 0.89 J/m² off, against 1.68 for predicting none. The one change of substrate was 2.7 J/m² off, against a single doubtful angle for Co on ZrN, so the least change is supported only for a change of metal. On TiN and TiC, Ag, Cu, Co and Sn came out 0.5 to 1.2 J/m² too high. Pairs that reacted in the laboratory or were disputed were left out, though some are allowed here, such as Co on TiC. The angle was not scored, and the height is unchecked. Those six are all on the rock salt structure. Two that were found later, Cu on Mo₂C and Ag on Ti₂SnC, were missed by 0.1 and 0.2 J/m². The second was calculated to wet fully, so its value is just twice silver's surface energy. The other structures are unchecked, as are films of Sb, Bi and compounds.", "properties": {"work of adhesion": {"bar": "missed, with an error in a change of 1.30 J/m² where at most 0.45 was allowed, on 4 independent changes where 8 were needed", "least_change_taken_as_resolved": "1.5 J/m²"}}}, "warnings": ["This face's ending names its highest atoms, or an ionic crystal's highest cation, which needn't make up its whole outer plane."], "work_of_adhesion_J_per_m2": 0.6, "work_to_part_J_per_m2": 2.02, "work_to_part_before_sides_relax_J_per_m2": 2.13, "work_to_part_by_PET_MAD_J_per_m2": 1.97, "given_back_as_sides_relax_J_per_m2": {"film": 0.07, "ceramic": 0.03}, "contact_angle_degrees": 0, "metal_surface_energy_J_per_m2": 0.3, "ceramic_surface_energy_mean_of_both_faces_J_per_m2": 2.72, "first_layer_above_highest_ceramic_atom_angstrom": 2.3, "first_layer_to_nearest_ceramic_atom": {"Sb–Al": {"least_angstrom": 6.78, "mean_angstrom": 6.81, "film_atoms": 7, "film_atoms_near_the_least": 7, "near_means_within_angstrom": 0.35}, "Sb–V": {"least_angstrom": 2.53, "mean_angstrom": 2.62, "film_atoms": 7, "film_atoms_near_the_least": 7, "near_means_within_angstrom": 0.35}, "Sb–C": {"least_angstrom": 3.46, "mean_angstrom": 3.62, "film_atoms": 7, "film_atoms_near_the_least": 7, "near_means_within_angstrom": 0.35}}, "in_the_top_angstrom_of_a_cell_of_the_bare_face": "1 V", "area_angstrom2": 114.9, "film_principal_strains": [0.0061, 0.0061], "angle_as_laid_between_film_shortest_in_plane_bond_and_face_shortest_repeat_degrees": 19.1, "k_mesh": [3, 3, 1], "crystals": ["V₂AlC is indexed in P63/mmc, with a = 2.880 Å, c = 13.098 Å, as DFT relaxed it. It started from the Materials Project's entry mp-1025497, which PET-MAD relaxed first.", "Sb is indexed in R-3m, with a = 4.328 Å, c = 11.344 Å, as DFT relaxed it. It started from the Crystallography Open Database's entry 9009655, which PET-MAD relaxed first."], "structure_relaxed_by_PET_MAD": {"cell_angstrom": [[11.52, 0.0, 0.0], [-5.76, 9.977, 0.0], [0.0, 0.0, 33.411]], "elements": ["Al", "Al", "Al", "Al", "Al", "Al", "Al", "Al", "Al", "Al", "Al", "Al", "Al", "Al", "Al", "Al", "V", "V", "V", "V", "V", "V", "V", "V", "V", "V", "V", "V", "V", "V", "V", "V", "C", "C", "C", "C", "C", "C", "C", "C", "C", "C", "C", "C", "C", "C", "C", "C", "V", "V", "V", "V", "V", "V", "V", "V", "V", "V", "V", "V", "V", "V", "V", "V", "Al", "Al", "Al", "Al", "Al", "Al", "Al", "Al", "Al", "Al", "Al", "Al", "Al", "Al", "Al", "Al", "V", "V", "V", "V", "V", "V", "V", "V", "V", "V", "V", "V", "V", "V", "V", "V", "C", "C", "C", "C", "C", "C", "C", "C", "C", "C", "C", "C", "C", "C", "C", "C", "V", "V", "V", "V", "V", "V", "V", "V", "V", "V", "V", "V", "V", "V", "V", "V", "Sb", "Sb", "Sb", "Sb", "Sb", "Sb", "Sb", "Sb", "Sb", "Sb", "Sb", "Sb", "Sb", "Sb", "Sb", "Sb", "Sb", "Sb", "Sb", "Sb", "Sb", "Sb", "Sb", "Sb", "Sb", "Sb", "Sb", "Sb", "Sb", "Sb", "Sb", "Sb", "Sb", "Sb", "Sb", "Sb", "Sb", "Sb", "Sb", "Sb", "Sb", "Sb"], "positions_angstrom": [[0.001, 1.662, 5.5], [-1.439, 4.156, 5.5], [-2.879, 6.65, 5.5], [-4.319, 9.144, 5.5], [2.881, 1.662, 5.5], [1.441, 4.156, 5.5], [0.001, 6.65, 5.5], [-1.439, 9.144, 5.5], [5.761, 1.662, 5.5], [4.321, 4.156, 5.5], [2.881, 6.65, 5.5], [1.441, 9.144, 5.5], [8.641, 1.662, 5.5], [7.201, 4.156, 5.5], [5.761, 6.65, 5.5], [4.321, 9.144, 5.5], [1.44, 0.832, 7.651], [-0.0, 3.326, 7.651], [-1.44, 5.82, 7.651], [-2.88, 8.314, 7.651], [4.32, 0.832, 7.651], [2.88, 3.326, 7.651], [1.44, 5.82, 7.651], [-0.0, 8.314, 7.651], [7.2, 0.832, 7.651], [5.76, 3.326, 7.651], [4.32, 5.82, 7.651], [2.88, 8.314, 7.651], [10.08, 0.832, 7.651], [8.64, 3.326, 7.651], [7.2, 5.82, 7.651], [5.76, 8.314, 7.651], [5.76, 9.976, 8.779], [10.08, 2.494, 8.779], [8.64, 4.988, 8.779], [7.2, 7.482, 8.779], [-2.88, 9.976, 8.779], [1.44, 2.494, 8.779], [-0.0, 4.988, 8.779], [-1.44, 7.482, 8.779], [-0.0, 9.976, 8.779], [4.32, 2.494, 8.779], [2.88, 4.988, 8.779], [1.44, 7.482, 8.779], [2.88, 9.976, 8.779], [7.2, 2.494, 8.779], [5.76, 4.988, 8.779], [4.32, 7.482, 8.779], [0.0, 1.663, 9.905], [-1.44, 4.157, 9.905], [-2.88, 6.651, 9.905], [-4.32, 9.145, 9.905], [2.88, 1.663, 9.905], [1.44, 4.157, 9.905], [-0.0, 6.651, 9.905], [-1.44, 9.145, 9.905], [5.76, 1.663, 9.905], [4.32, 4.157, 9.905], [2.88, 6.651, 9.905], [1.44, 9.145, 9.905], [8.64, 1.663, 9.905], [7.2, 4.157, 9.905], [5.76, 6.651, 9.905], [4.32, 9.145, 9.905], [1.439, 0.83, 12.075], [-0.002, 3.323, 12.074], [-1.444, 5.818, 12.077], [-2.882, 8.311, 12.075], [4.318, 0.831, 12.075], [2.878, 3.324, 12.073], [1.437, 5.816, 12.074], [-0.0, 8.312, 12.072], [7.198, 0.829, 12.072], [5.76, 3.325, 12.076], [4.32, 5.818, 12.074], [2.878, 8.314, 12.072], [10.08, 0.83, 12.076], [8.638, 3.325, 12.075], [7.198, 5.818, 12.07], [5.759, 8.311, 12.076], [0.016, 1.668, 14.26], [-1.432, 4.153, 14.256], [-2.9, 6.634, 14.258], [-4.325, 9.14, 14.257], [2.866, 1.674, 14.257], [1.438, 4.132, 14.256], [-0.002, 6.651, 14.253], [-1.424, 9.141, 14.248], [5.769, 1.655, 14.253], [4.318, 4.148, 14.254], [2.874, 6.655, 14.244], [1.437, 9.144, 14.248], [8.634, 1.646, 14.249], [7.197, 4.177, 14.257], [5.782, 6.64, 14.255], [4.318, 9.139, 14.254], [5.763, 9.974, 15.374], [10.09, 2.475, 15.378], [8.638, 5.001, 15.409], [7.19, 7.47, 15.418], [-2.873, 9.986, 15.363], [1.441, 2.493, 15.445], [-0.002, 4.977, 15.379], [-1.444, 7.465, 15.368], [0.018, 9.965, 15.408], [4.319, 2.498, 15.373], [2.862, 4.978, 15.369], [1.435, 7.499, 15.392], [2.863, 9.963, 15.398], [7.188, 2.5, 15.372], [5.772, 4.981, 15.406], [4.336, 7.478, 15.368], [1.447, 0.802, 16.508], [-0.012, 3.326, 16.521], [-1.437, 5.825, 16.506], [-2.865, 8.317, 16.442], [4.317, 0.848, 16.456], [2.894, 3.338, 16.525], [1.427, 5.812, 16.455], [-0.007, 8.305, 16.513], [7.203, 0.835, 16.514], [5.76, 3.316, 16.5], [4.312, 5.813, 16.437], [2.886, 8.3, 16.493], [10.092, 0.813, 16.472], [8.64, 3.315, 16.429], [7.195, 5.82, 16.561], [5.747, 8.31, 16.51], [5.02, 6.428, 18.84], [9.063, 7.501, 18.862], [5.665, 10.657, 18.841], [2.253, 13.394, 18.908], [13.082, 9.088, 18.791], [9.675, 11.886, 18.855], [12.383, 4.759, 18.837], [4.074, 8.653, 20.46], [8.089, 10.021, 20.516], [4.893, 12.985, 20.491], [7.345, 5.772, 20.477], [12.273, 11.45, 20.44], [14.802, 4.283, 20.471], [11.47, 7.213, 20.461], [5.689, 3.872, 22.619], [9.804, 5.297, 22.619], [6.512, 8.148, 22.619], [3.221, 10.998, 22.619], [13.918, 6.722, 22.619], [10.626, 9.573, 22.619], [7.335, 12.423, 22.619], [4.866, 6.248, 24.13], [8.981, 7.673, 24.13], [5.689, 10.523, 24.13], [2.398, 13.374, 24.13], [13.095, 9.098, 24.13], [9.804, 11.948, 24.13], [12.272, 4.822, 24.13], [4.044, 8.623, 26.401], [8.158, 10.048, 26.401], [4.866, 12.898, 26.401], [7.335, 5.772, 26.401], [12.272, 11.473, 26.401], [14.741, 4.347, 26.401], [11.449, 7.198, 26.401], [5.689, 3.872, 27.911], [9.804, 5.297, 27.911], [6.512, 8.148, 27.911], [3.221, 10.998, 27.911], [13.918, 6.722, 27.911], [10.626, 9.573, 27.911], [7.335, 12.423, 27.911]]}, "structure_relaxed_by_DFT": {"cell_angstrom": [[11.52, 0.0, 0.0], [-5.76, 9.977, 0.0], [0.0, 0.0, 33.411]], "elements": ["Al", "Al", "Al", "Al", "Al", "Al", "Al", "Al", "Al", "Al", "Al", "Al", "Al", "Al", "Al", "Al", "V", "V", "V", "V", "V", "V", "V", "V", "V", "V", "V", "V", "V", "V", "V", "V", "C", "C", "C", "C", "C", "C", "C", "C", "C", "C", "C", "C", "C", "C", "C", "C", "V", "V", "V", "V", "V", "V", "V", "V", "V", "V", "V", "V", "V", "V", "V", "V", "Al", "Al", "Al", "Al", "Al", "Al", "Al", "Al", "Al", "Al", "Al", "Al", "Al", "Al", "Al", "Al", "V", "V", "V", "V", "V", "V", "V", "V", "V", "V", "V", "V", "V", "V", "V", "V", "C", "C", "C", "C", "C", "C", "C", "C", "C", "C", "C", "C", "C", "C", "C", "C", "V", "V", "V", "V", "V", "V", "V", "V", "V", "V", "V", "V", "V", "V", "V", "V", "Sb", "Sb", "Sb", "Sb", "Sb", "Sb", "Sb", "Sb", "Sb", "Sb", "Sb", "Sb", "Sb", "Sb", "Sb", "Sb", "Sb", "Sb", "Sb", "Sb", "Sb", "Sb", "Sb", "Sb", "Sb", "Sb", "Sb", "Sb", "Sb", "Sb", "Sb", "Sb", "Sb", "Sb", "Sb", "Sb", "Sb", "Sb", "Sb", "Sb", "Sb", "Sb"], "positions_angstrom": [[0.001, 1.662, 5.5], [-1.439, 4.156, 5.5], [-2.879, 6.65, 5.5], [-4.319, 9.144, 5.5], [2.881, 1.662, 5.5], [1.441, 4.156, 5.5], [0.001, 6.65, 5.5], [-1.439, 9.144, 5.5], [5.761, 1.662, 5.5], [4.321, 4.156, 5.5], [2.881, 6.65, 5.5], [1.441, 9.144, 5.5], [8.641, 1.662, 5.5], [7.201, 4.156, 5.5], [5.761, 6.65, 5.5], [4.321, 9.144, 5.5], [1.44, 0.832, 7.651], [-0.0, 3.326, 7.651], [-1.44, 5.82, 7.651], [-2.88, 8.314, 7.651], [4.32, 0.832, 7.651], [2.88, 3.326, 7.651], [1.44, 5.82, 7.651], [-0.0, 8.314, 7.651], [7.2, 0.832, 7.651], [5.76, 3.326, 7.651], [4.32, 5.82, 7.651], [2.88, 8.314, 7.651], [10.08, 0.832, 7.651], [8.64, 3.326, 7.651], [7.2, 5.82, 7.651], [5.76, 8.314, 7.651], [5.76, 9.976, 8.779], [10.08, 2.494, 8.779], [8.64, 4.988, 8.779], [7.2, 7.482, 8.779], [-2.88, 9.976, 8.779], [1.44, 2.494, 8.779], [-0.0, 4.988, 8.779], [-1.44, 7.482, 8.779], [-0.0, 9.976, 8.779], [4.32, 2.494, 8.779], [2.88, 4.988, 8.779], [1.44, 7.482, 8.779], [2.88, 9.976, 8.779], [7.2, 2.494, 8.779], [5.76, 4.988, 8.779], [4.32, 7.482, 8.779], [0.0, 1.663, 9.905], [-1.44, 4.157, 9.905], [-2.88, 6.651, 9.905], [-4.32, 9.145, 9.905], [2.88, 1.663, 9.905], [1.44, 4.157, 9.905], [0.0, 6.651, 9.905], [-1.44, 9.145, 9.905], [5.76, 1.663, 9.905], [4.32, 4.157, 9.905], [2.88, 6.651, 9.905], [1.44, 9.145, 9.905], [8.64, 1.663, 9.905], [7.2, 4.157, 9.905], [5.76, 6.651, 9.905], [4.32, 9.145, 9.905], [1.439, 0.83, 12.049], [-0.003, 3.323, 12.048], [-1.443, 5.82, 12.049], [-2.882, 8.312, 12.048], [4.314, 0.833, 12.05], [2.877, 3.326, 12.048], [1.436, 5.813, 12.049], [0.001, 8.31, 12.045], [7.194, 0.829, 12.045], [5.758, 3.323, 12.05], [4.32, 5.818, 12.048], [2.877, 8.317, 12.046], [10.082, 0.831, 12.05], [8.637, 3.325, 12.048], [7.198, 5.818, 12.043], [5.756, 8.311, 12.048], [0.005, 1.665, 14.207], [-1.442, 4.152, 14.207], [-2.895, 6.644, 14.202], [-4.327, 9.142, 14.206], [2.867, 1.669, 14.21], [1.43, 4.143, 14.211], [-0.006, 6.651, 14.204], [-1.434, 9.141, 14.2], [5.753, 1.659, 14.204], [4.312, 4.152, 14.21], [2.872, 6.656, 14.194], [1.432, 9.145, 14.207], [8.627, 1.654, 14.197], [7.194, 4.166, 14.202], [5.767, 6.644, 14.204], [4.318, 9.141, 14.203], [5.757, 9.982, 15.332], [10.081, 2.482, 15.339], [8.632, 5.001, 15.352], [7.185, 7.471, 15.361], [-2.882, 9.98, 15.336], [1.432, 2.494, 15.38], [-0.004, 4.973, 15.339], [-1.442, 7.47, 15.326], [0.006, 9.966, 15.356], [4.306, 2.498, 15.336], [2.858, 4.978, 15.341], [1.435, 7.501, 15.343], [2.859, 9.967, 15.343], [7.184, 2.492, 15.327], [5.769, 4.987, 15.354], [4.328, 7.482, 15.325], [1.436, 0.822, 16.433], [-0.015, 3.316, 16.456], [-1.43, 5.816, 16.423], [-2.876, 8.304, 16.373], [4.325, 0.839, 16.397], [2.872, 3.324, 16.462], [1.423, 5.84, 16.392], [-0.019, 8.308, 16.449], [7.201, 0.838, 16.442], [5.75, 3.315, 16.426], [4.305, 5.817, 16.368], [2.894, 8.297, 16.425], [10.061, 0.813, 16.403], [8.629, 3.323, 16.364], [7.19, 5.818, 16.471], [5.749, 8.33, 16.437], [4.988, 6.289, 18.78], [8.987, 7.664, 18.827], [5.708, 10.593, 18.74], [2.399, 13.395, 18.847], [13.09, 9.119, 18.662], [9.822, 11.885, 18.788], [12.405, 4.773, 18.739], [4.116, 8.616, 20.307], [8.172, 10.062, 20.484], [4.945, 12.941, 20.376], [7.373, 5.764, 20.343], [12.329, 11.5, 20.345], [14.807, 4.262, 20.363], [11.445, 7.219, 20.297], [5.717, 3.869, 22.455], [9.832, 5.294, 22.455], [6.54, 8.145, 22.455], [3.249, 10.995, 22.455], [13.946, 6.72, 22.455], [10.654, 9.57, 22.455], [7.363, 12.42, 22.455], [4.894, 6.244, 23.965], [9.009, 7.67, 23.965], [5.717, 10.52, 23.965], [2.426, 13.371, 23.965], [13.123, 9.095, 23.965], [9.832, 11.945, 23.965], [12.3, 4.819, 23.965], [4.072, 8.62, 26.236], [8.186, 10.045, 26.236], [4.894, 12.896, 26.236], [7.363, 5.769, 26.236], [12.3, 11.47, 26.236], [14.769, 4.344, 26.236], [11.477, 7.195, 26.236], [5.717, 3.869, 27.746], [9.832, 5.294, 27.746], [6.54, 8.145, 27.746], [3.249, 10.995, 27.746], [13.946, 6.72, 27.746], [10.654, 9.57, 27.746], [7.363, 12.42, 27.746]]}, "work_of_adhesion_is_capped": "The calculated work to part is larger than the metal's own work of cohesion, so the work of adhesion is the latter. The work to part is the interface's, and a margin of under about 0.1 J/m² doesn't settle which would break first.", "run_times": ["search of a film's placings with PET-MAD (170 atoms): 39 s on 16 vCPUs (Intel Xeon).", "r²SCAN+rVV10 relaxation of a slab, 5 runs (42 to 170 atoms): 118 to 1,117 s each on 16 vCPUs (Intel Xeon)."]}